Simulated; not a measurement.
{"formula": "KTl2LaCl6", "space_group": "P2_1/c", "property": "Bader charges", "method": {"name": "r²SCAN+rVV10, with Bader's analysis of the density", "program": "our DFT code", "known_error": "In our tests on over 100 crystals, our DFT code's and VASP's mean charges of an element differed by 0.01 e in the median, and by about 0.3 e at most, in perchlorates, where our DFT code's match a calculation with all the electrons."}, "notes": ["A Bader charge is not an oxidation state: in a salt it's usually smaller, and in an alloy it also counts how the atoms share the space.", "Our own script averages the atoms' charges, and gives any maximum of the density on a bond between two like atoms of a non-metal or metalloid to those atoms.", "The values leave out spin–orbit coupling.", "The remaining notes are on the crystal's structure and ground state.", "Without spin–orbit coupling, the gap in r²SCAN+rVV10 of a halide of Tl or Pb is typically about 10% too narrow.", "With spin–orbit coupling a gap in r²SCAN+rVV10 is usually too narrow, so it needn't be nearer the real one than the gap without."], "structure": {"cell": {"a": 7.302, "b": 8.197, "c": 12.5, "beta": 121.66}, "sites": [["K", "2a", 0, 0, 0], ["Tl", "4e", 0.2051, 0.0859, 0.7416], ["La", "2d", 0.5, 0, 0.5], ["Cl", "4e", 0.1309, 0.1673, 0.4503], ["Cl", "4e", 0.2664, 0.7098, 0.4255], ["Cl", "4e", 0.4041, 0.0595, 0.2564]], "relaxed_in": "r²SCAN+rVV10", "starting_structure": "a calculated one from the Alexandria database"}, "values": {"mean_charges_e": {"K": 0.86, "Tl": 0.76, "La": 2.11, "Cl": -0.75}, "mean_basin_volumes_Å3": {"K": 20.8, "Tl": 32.2, "La": 20.6, "Cl": 35.1}}, "ground_state": {"method": "r²SCAN+rVV10", "program": "our DFT code", "energy_above_hull_meV_per_atom": 59, "magnetic_order": "none"}, "run_times": {"this_property": ["Our DFT code, r²SCAN+rVV10 single point with Bader charges (20 atoms, 60 k-points): 26 s on 16 vCPUs (Intel Xeon)."]}}